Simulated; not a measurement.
{"formula": "BiS2", "space_group": "P2_1", "property": "surface energy and band edges", "of": {"face": "(1 0 1)", "termination": "S, with Bi at 0.26 Å beneath it as cut"}, "method": {"name": "r²SCAN+rVV10 on a slab, with HSE06 for the band edges that are marked so", "program": "dft", "known_error": "In our tests on ten faces, ionisation energies were on average 0.4 eV off in HSE06 and 0.8 in r²SCAN, and up to 1.1 and 1.7 too low (MgO), and seven faces' affinities 0.3 and 0.4 eV off on average, and up to 0.9 and 1.2; the surface energy is untested."}, "notes": ["Layers, chains or molecules can stay where the learned potential left them, with forces under the limit, so the outer atoms' moves are unsure.", "The slab is bare and stoichiometric. A learned potential (PET-OMat) chose its cut and starting positions, from which r²SCAN+rVV10 relaxed it, with its middle held. A reconstruction may have been missed.", "The remaining notes are on the crystal's structure and ground state.", "Without spin–orbit coupling, the gap in r²SCAN+rVV10 of a compound of Pb, Bi or Po can be far wider than the real one, as it is in PbTe and Bi₂Te₃.", "With spin–orbit coupling a gap in r²SCAN+rVV10 is usually too narrow, so it needn't be nearer the real one than the gap without."], "caution": "Some of these results are doubtful; see the notes after them.", "values": {"surface_energy_J_per_m2": 0.47, "ionisation_energy_eV": 5.4, "electron_affinity_eV": 4.24, "ionisation_energy_hse06_eV": 5.63, "electron_affinity_hse06_eV": 4.11, "gap_at_face_eV": 1.15, "tensile_surface_stress_averaged_over_directions_N_per_m": -0.1, "outer_atoms_move_out_from_slab_middle_A": {"S": {"least": -0.08, "greatest": 0.03}}}, "structure": {"cell": {"a": 4.028, "b": 10.156, "c": 7.313, "beta": 106.03}, "sites": [["Bi", "2a", 0.0583, 0, 0.1192], ["Bi", "2a", 0.2796, 0.7647, 0.5584], ["S", "2a", 0.0838, 0.2538, 0.1693], ["S", "2a", 0.2958, 0.509, 0.591], ["S", "2a", 0.37, 0.2277, 0.7403], ["S", "2a", 0.4186, 0.0368, 0.8396]], "relaxed_in": "r²SCAN+rVV10", "starting_structure": "a guess, made by putting other elements into another crystal's structure, and relaxing or resizing it with learned potentials", "slab": {"atoms": 72, "thickness_A": 18.3, "surface_cell": {"a": 9.27, "b": 10.16, "gamma": 90.0}}}, "ground_state": {"method": "r²SCAN+rVV10", "program": "dft", "energy_above_hull_meV_per_atom": 22, "magnetic_order": "none"}, "notes_on_the_results": {"notes": ["The surface stress isn't converged with thickness: a thinner slab gives -0.3 N/m.", "The cut breaks 8.5 Bi–S (2.78 to 2.93 Å) bonds per nm², besides 2.1 Bi–S (3.36 Å) contacts, for the two new faces together.", "The values leave out spin–orbit coupling, which takes the crystal's gap from 1.15 to 0.67 eV, and can move both band edges.", "Another cut of this face gives 0.47 J/m².", "The remaining notes are on the crystal's structure and ground state.", "The crystal's structure is within 0.1 Å of space group Cmc2_1.", "Another structure of this formula, one from the Materials Project in space group C2/m, lies 11 meV per atom below the crystal."]}, "run_times": {"this_property": ["The learned potential PET-OMat, first guess at the structure, which DFT may not use (12 atoms): 9 s on 4 vCPUs (AMD EPYC).", "The learned potential PET-OMat, screening and relaxations of candidate slabs, 4 runs (at most 128 atoms): from 51 s (1 face) to 7.6 min (14 faces) on 16 vCPUs, summing to 11 min.", "r²SCAN+rVV10 single point, 16 runs: from 9 s (12 atoms, 132 k-points) to 46 s (72 atoms, 12 k-points, cell with vacuum) on 16 vCPUs (AMD EPYC), summing to 5.6 min.", "r²SCAN+rVV10 single point, 5 runs: from 9 s (12 atoms, 45 k-points) to 27 s (24 atoms, 8 k-points, cell with vacuum) on 4 vCPUs, summing to 86 s.", "r²SCAN+rVV10 relaxation in a fixed cell, 10 runs (cell with vacuum): from 20 s (24 atoms, 8 k-points, 8 steps) to 81 s (48 atoms, 4 k-points, 8 steps) on 16 vCPUs (AMD EPYC), summing to 7.7 min.", "r²SCAN+rVV10 single point with band energies, 5 runs (cell with vacuum): from 33 s (36 atoms, 21 k-points, bands at 21 k-points) to 90 s (72 atoms, 12 k-points, bands at 12 k-points) on 16 vCPUs (AMD EPYC), summing to 5.3 min.", "r²SCAN+rVV10 single point with band energies, 2 runs (12 atoms, bands at 1 k-point): 8 s (24 k-points) and 10 s (56 k-points) on 4 vCPUs (AMD EPYC).", "HSE06 single point with band energies (12 atoms, 56 k-points, bands at 4 k-points): 42 s on 16 vCPUs (AMD EPYC).", "HSE06 single point, 5 runs (cell with vacuum): from 47 s (36 atoms, 4 k-points) to 87 s (48 atoms, 4 k-points) on 16 vCPUs (AMD EPYC), summing to 5.4 min.", "Together these used 9.6 vCPU-hours.", "These runs were for 6 cuts of its faces together."]}}